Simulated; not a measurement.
{"formula": "PuP2O6F2", "space_group": "C2/m", "property": "Bader charges", "method": {"name": "r²SCAN+rVV10, with Bader's analysis of the density", "program": "our DFT code", "known_error": "In our tests on over 100 crystals, our DFT code's and VASP's mean charges of an element differed by 0.01 e in the median, and by about 0.3 e at most, in perchlorates, where our DFT code's match a calculation with all the electrons."}, "notes": ["A Bader charge is not an oxidation state: in a salt it's usually smaller, and in an alloy it also counts how the atoms share the space.", "Our own script averages the atoms' charges, and gives any maximum of the density on a bond between two like atoms of a non-metal or metalloid to those atoms.", "The values leave out spin–orbit coupling.", "The remaining notes are on the crystal's structure and ground state.", "A partly filled 5f shell has several states in r²SCAN, and a calculation can end in one that is up to 0.1 eV per atom above the lowest, with another gap and another ranking of the magnetic orders. An order of the 5f electrons can distort a crystal far more here than it really does: in our tests it strained a cubic one by 3.5%.", "r²SCAN puts the filled 5f levels of plutonium too high and the empty ones too low, so the real gap may be much wider than r²SCAN's, as it was by 1.5 to 2 eV in our tests of three dioxides.", "r²SCAN+rVV10 can choose the wrong magnetic order, or give one to a crystal that really has none."], "caution": "The crystal's structure or ground state is in some doubt; see the notes after the results.", "values": {"mean_charges_e": {"Pu": 2.72, "P": 3.92, "O": -1.48, "F": -0.84}, "mean_basin_volumes_Å3": {"Pu": 16.4, "P": 2.8, "O": 17.0, "F": 14.9}}, "structure": {"cell": {"a": 9.75, "b": 5.784, "c": 5.453, "beta": 91.52}, "sites": [["Pu", "2a", 0, 0, 0], ["P", "4i", 0.3422, 0, 0.708], ["O", "4i", 0.2031, 0, 0.8246], ["O", "8j", 0.0764, 0.2815, 0.2431], ["F", "4i", 0.3132, 0, 0.4265]], "relaxed_in": "r²SCAN+rVV10", "starting_structure": "a calculated one, made by putting other elements into a structure from the Materials Project or the Crystallography Open Database and relaxing it with the learned potential PET-OMat"}, "ground_state": {"method": "r²SCAN+rVV10", "program": "our DFT code", "energy_above_hull_meV_per_atom": 0, "magnetic_order": "ferromagnetic", "kind_of_order_is_decided_in_this_method": false}, "notes_on_the_results": {"notes": ["The remaining notes are on the crystal's structure and ground state.", "The crystal's relaxation began in space group P-3m1 with 11 atoms in the primitive cell, and didn't keep that symmetry.", "The ground state's moments on plutonium are the spins alone, without the orbital moments that spin–orbit coupling brings. The real moments on plutonium, and their order, may be quite different, or they may vanish.", "The magnetic order is undecided, since an order that lay near or below parallel spins in rougher runs has no final run on this structure."]}, "run_times": {"this_property": ["Our DFT code, r²SCAN+rVV10 single point with Bader charges (22 atoms, 192 k-points, spin-polarised): 3.7 min on 16 vCPUs (Intel Xeon)."]}}